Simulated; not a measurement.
{"formula": "Ga2Ti7O6", "space_group": "C2/m", "property": "vacancy", "of": {"defect": "Ti vacancy", "site": ["Ti", "4i", 0.3385, 0, 0.0394], "charge": 0}, "method": {"name": "r²SCAN supercell, relaxed in a fixed cell", "program": "dft", "known_error": "In 25 pure metals the vacancy's energy was 0.3 eV from the measured one on average and up to 1.1 eV off; no alloy or metallic compound was checked, and of magnetic compounds only two oxides, whose O vacancies were 0.3 and 0.9 eV too high."}, "notes": ["It is in a supercell of 60 atoms that repeats every 9.3 Å.", "In the compound the chemical potential of Ti is at most its element's, and wherever it is lower, the vacancy costs less by as much.", "An element's sites are numbered in the order in which the structure lists them."], "values": {"formation_energy_with_its_atom_put_in_its_element_eV": 2.65, "the_same_with_no_atom_moved_eV": 3.62, "element_as": "ω-Ti (space group P6/mmm, lower in r²SCAN than its usual form)", "change_of_net_moment_muB": 0.0}, "structure": {"cell": {"a": 17.243, "b": 2.964, "c": 7.213, "beta": 105.86}, "sites": [["Ga", "4i", 0.0619, 0, 0.6874], ["Ti", "2a", 0, 0, 0], ["Ti", "4i", 0.2101, 0, 0.6541], ["Ti", "4i", 0.3385, 0, 0.0394], ["Ti", "4i", 0.4259, 0, 0.6194], ["O", "4i", 0.2343, 0, 0.1475], ["O", "4i", 0.3108, 0, 0.5414], ["O", "4i", 0.4193, 0, 0.8831]], "relaxed_in": "r²SCAN", "starting_structure": "a calculated one from the Open Quantum Materials Database"}, "ground_state": {"method": "r²SCAN", "program": "dft", "energy_above_hull_meV_per_atom": 0, "magnetic_order": "none"}, "notes_on_the_results": {"notes": ["Of the sites that DFT relaxed, the cheapest is Ti3.", "Relaxing moves the nearest atoms: 4 O by 0.14 Å outwards on average.", "A learned potential (PET-OMat) gave DFT its first guesses, and found no other low minimum by pushing the atoms around this vacancy. Also relaxed: Ti2, 0.21 eV higher (its largest move is Ti's 0.16 Å); Ti1, 0.30 eV higher (its largest move is O's 0.13 Å); Ti4 from its first guess, 0.38 eV higher (its largest move is O's 0.12 Å); Ti4 from a pushed guess, 0.83 eV higher."]}, "run_times": {"this_property": ["The learned potential PET-OMat, relaxations of a supercell with a vacancy (59 atoms, 4 defect positions): 52 s on 16 vCPUs (AMD EPYC).", "r²SCAN relaxation in a fixed cell, 6 runs (3×3×3 k-mesh): from 47 s (59 atoms, 5 steps) to 90 s (59 atoms, 6 steps) on 16 vCPUs, summing to 6.6 min.", "r²SCAN single point, 16 runs: from 20 s (59 atoms, 3×3×3 k-mesh) to 7.9 min (59 atoms, 3×3×3 k-mesh, spin-polarised) on 16 vCPUs, summing to 41 min.", "r²SCAN single point (15 atoms, 108 k-points): 9 s on 4 vCPUs (AMD EPYC).", "Together these used 13 vCPU-hours.", "Its runs, timed or not, include those on the perfect crystal, but not any shared ones behind its element's energy."]}}